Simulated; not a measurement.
{"fragment": "CH3CNCH", "formula": "C3H4N", "face": "CoSi₂(110)", "about": "Part of a network of reactions for the thermal atomic layer deposition of CoSi2 on itself. The slab was cut from the crystal at rev-vdW-DF2's lattice (a = 5.349 Å), and is 7.6 Å thick, with its lowest 60% of atoms held and Co and Si outermost. In rev-vdW-DF2 its surface energy is 16% above that of the lowest face that was tried, (111), at chemical potentials midway between those of the film's equilibria with its two neighbouring solids. In rev-vdW-DF2's tests of this slab with Cl, CO and an adatom, a finer k-mesh than the energies' moved an energy of adsorption by up to 0.03 eV (1.8%), a wider cell (where the site was the same) by 0.02 eV (1.3%), and more held layers by 0.03 eV (1.8%), where the percentages are of those energies' mean size.", "method": "Plane-wave PAW DFT. rev-vdW-DF2 made the structures and vibrations, from starts that learned potentials proposed, and r²SCAN+rVV10, optB88-vdW and RPBE are single points on those structures. optB88-vdW is close kin to rev-vdW-DF2, so their agreement shows little, and RPBE has no dispersion, so it binds large fragments too weakly. A star marks what is adsorbed. Each fragment is alone in its cell on a clean face, where a film that grows is crowded and rough. Energies are electronic, with no zero-point energy unless they say so. The slab is Co30Si60, with its lowest 54 atoms held, in a cell of 1.21 nm² by 25 Å, with a dipole correction. Its k-mesh is 2×2 shifted for structures and 3×3 shifted for energies, which are extrapolated from a Gaussian smearing of 0.2 eV. Each energy had a search for lower electronic states. rev-vdW-DF2's also tested for a magnet, and the other methods have spin only where it found one. Free molecules and solids were relaxed in rev-vdW-DF2 too, in cells and meshes of their own, and each method has one cutoff for them and the slab. Atoms count as bonded within 1.22 times the sum of their covalent radii plus 0.1 Å, and hollows of different stacking aren't told apart. Wavenumbers are with the slab held still, so by the reduced mass the stretch of a bond to one of its atoms is too low, by up to about half where that atom is much the lighter.", "search": "The learned potential PET-MAD relaxed 112 starts, which were made by docking it at random sites. It then tried 64 changes to the lowest. Another learned potential relaxed 144 more starts. DFT relaxed 4 of the proposed structures.", "known_errors": ["Against 9 binding energies of H, O and small molecules on Ru, Rh and Ir, derived from measurements, the mean absolute error was 0.33 eV (29% of the mean size) in rev-vdW-DF2, 0.49 (43%) in r²SCAN+rVV10, 0.33 (29%) in optB88-vdW and 0.29 (25%) in RPBE. In rev-vdW-DF2, all of them were too strong. RPBE's error is mostly that of NH₃ and two alkanes, which it binds too weakly or not at all. In rev-vdW-DF2, 7 differences between them of over 0.2 eV (0.61 on average) were 25% off, and 100% had the right sign. So rev-vdW-DF2 missed our pass mark (0.2 eV and 25%, with differences under 50% off and 85% right in sign). Trends between faces are barely tested. No measured case had a halogen, a precursor or a large ligand, or was on Mo or a compound.", "A random 75 early fragments were searched again, about three times as hard and from another seed. In rev-vdW-DF2 that found a state over 0.1 eV lower (3% of a mean formation energy) in 6 of them, by at most 0.8 eV. The larger ones among them had had about 50 to 65 starts on PET-MAD, where later ones have 112."], "first_starts_that_became_something_else_on_PET-MAD": {"cyclo[C(CH3)CHN]*": 2}, "formation_energy_eV": {"reaction": "3 CH4(g) + NH3(g) → CH3CNCH* + 5.5 H2(g)", "rev-vdW-DF2": 3.21, "r²SCAN+rVV10": 3.45, "optB88-vdW": 3.18, "RPBE": 4.48, "range": "1.30 eV, 36% of their mean size (0.27 eV without RPBE)", "signs": "agree"}, "in_rev-vdW-DF2": {"bonded": "C to 1 Co and 1 Si (×2); N to 1 Co", "bonds_to_the_slab_Å": {"C1–Si(s)": [1.88], "C1–Co(s)": [2.06], "N3–Co(s)": [2.09], "C4–Si(s)": [1.92], "C4–Co(s)": [2.12]}, "own_bonds_Å": {"C1–H2": 1.1, "C1–N3": 1.36, "N3–C4": 1.36, "C4–C5": 1.5, "C5–H6": 1.1, "C5–H7": 1.1, "C5–H8": 1.1}, "bader_charge_e": -1.52, "bader_charges_e": {"C1": -0.34, "H2": 0.06, "N3": -1.05, "C4": -0.27, "C5": 0.02, "H6": 0.03, "H7": 0.03, "H8": 0.01}, "work_function_eV": {"clean": 5.09, "with_it": 4.92}, "d_band_centre_of_the_bonded_atoms_when_clean_eV": -1.17, "largest_move_of_a_slab_atom_Å": 0.34, "wavenumbers_cm-1": "126 153 188 259 284 374 415 474 552 643 831 904 983 1093 1159 1222 1302 1346 1411 1415 2925 2985 3014 3017", "poses_and_their_eV_above_it_on_the_structures_mesh": [["C to 1 Co and 1 Si (×2); N to 1 Co", 0.0], ["C to 1 Co and 1 Si; N to 1 Si; C to 1 Si", 0.27], ["C to 1 Co and 1 Si (×2); N to 1 Si", 0.31]], "structure_Å": "C1 0.00 0.00 1.45; H2 0.71 0.70 1.89; N3 -1.17 -0.13 2.14; C4 -2.21 -0.84 1.63; C5 -3.42 -0.89 2.53; H6 -3.32 -1.75 3.21; H7 -3.48 0.03 3.13; H8 -4.36 -1.02 1.97; Co(s) -1.53 0.56 0.20; Si(s) 0.42 -1.10 -0.02; Si(s) -1.98 -1.90 0.05"}, "run_times": ["a search for a fragment's poses with the learned potential PET-MAD (98 atoms): 692 s on 16 vCPUs (AMD EPYC).", "relaxations with a learned potential, and not DFT (98 atoms): 22 s on one shared H100.", "rev-vdW-DF2 relaxation of a slab, 5 runs (90 to 98 atoms): 25 to 175 s each on 16 vCPUs (AMD EPYC, Intel Xeon).", "rev-vdW-DF2 single point on a slab, with a search for lower electronic states, 3 runs (90 to 98 atoms): 59 to 502 s each on 16 vCPUs (AMD EPYC, Intel Xeon).", "r²SCAN+rVV10 single point on a slab, with a search for lower electronic states, 2 runs (90 to 98 atoms): 132 to 252 s each on 16 vCPUs (AMD EPYC, Intel Xeon).", "optB88-vdW single point on a slab, with a search for lower electronic states, 2 runs (90 to 98 atoms): 65 to 154 s each on 16 vCPUs (AMD EPYC, Intel Xeon).", "RPBE single point on a slab, with a search for lower electronic states, 2 runs (90 to 98 atoms): 38 to 59 s each on 16 vCPUs (AMD EPYC, Intel Xeon).", "rev-vdW-DF2 force constants of an adsorbate by finite differences in the DFT code, 2 runs (98 atoms): 409 to 756 s each on 16 vCPUs (Intel Xeon)."]}